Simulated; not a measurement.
{"formula": "CuMg2O3", "space_group": "C2/m", "property": "relaxed structure and formation energy", "method": {"name": "r²SCAN", "program": "dft", "known_error": "On oxides and halides in our tests, it missed measured formation enthalpies by 0.07 eV per atom and volumes by 1% on average. Its competing phases and elements may have used any of our builds. Put on one zero, their energies agreed within 0.13 meV per atom in nine of ten, but about one magnetic run in fifty ended in another state."}, "notes": ["A learned potential took the relaxation's first steps, and DFT finished it. No distortion of lower symmetry was looked for, except any that an order of spins or orbitals brings, so the crystal may be unstable against one.", "The hull is built from a list of measured and predicted phases of these elements, in the same method. Most of those were relaxed by a learned potential and then loosely by DFT, which in a few left the potential's cell as it was.", "In our tests the cohesive energies of 22 transition metals missed by 0.4 eV per atom on average, and a compound carries its elements' errors in proportion.", "A label such as O1 counts that element's sites, in the structure's order.", "The formation energy is relative to fcc Cu, hcp Mg and O₂ molecules.", "Its gap is called direct or indirect in the zone of the magnetic cell, which is 4 times as large as the crystal's primitive cell and folds its bands.", "r²SCAN can choose the wrong magnetic order, or give one to a crystal that really has none."], "caution": "Some of these results are doubtful; see the notes after them.", "structure": {"cell": {"a": 9.27, "b": 4.115, "c": 3.043, "beta": 102.52}, "sites": [["Cu", "2a", 0, 0, 0], ["Mg", "4i", 0.3323, 0, 0.3323], ["O", "2b", 0, 0.5, 0], ["O", "4i", 0.1732, 0, 0.7184]], "relaxed_in": "r²SCAN", "before_relaxation": {"source": "a calculated one from the Open Quantum Materials Database", "space_group": "Immm", "cell": {"a": 3.007, "b": 4.083, "c": 8.965}, "sites": [["Cu", "2a", 0, 0, 0], ["Mg", "4i", 0, 0, 0.334], ["O", "2d", 0.5, 0, 0.5], ["O", "4j", 0.5, 0, 0.1723]]}}, "values": {"formation_energy_eV_per_atom": -2.179, "energy_above_hull_meV_per_atom": 60, "cohesive_energy_eV_per_atom": 4.82, "band_gap_eV": 1.03, "gap_is_direct": false, "least_direct_gap_eV": 1.2, "density_g_per_cm3": 4.69, "volume_Å3_per_atom": 9.44, "magnetic_order": "antiferromagnetic", "kind_of_order_is_decided_in_this_method": true, "net_moment_μB_per_formula_unit": 0.0, "dimensions_of_bonding": 3, "is_polar": false, "nearest_neighbours_Å": {"Cu–O": 1.98, "Mg–O": 2.03}, "neighbours": {"Cu": "6 O (2 at 1.98, 2 at 2.06 and 2 at 2.42 Å) [CuO₆ octahedron, uneven bonds]", "Mg": "6 O at 2.03 to 2.27 Å [MgO₆ octahedron, uneven bonds, angles 86 to 94°]", "O1": "4 Mg (2 at 2.03 and 2 at 2.27 Å) and 2 Cu at 2.06 Å", "O2": "2 Cu at 1.98 and 2.42 Å and 4 Mg (2 at 2.06, 1 at 2.08 and 1 at 2.11 Å)"}, "shortest_distances_of_other_pairs_Å": {"Mg–Mg": 2.88, "Cu–Mg": 2.89, "Cu–Cu": 3.04}, "lowest_mixture_of_other_formulas": [{"formula": "MgO", "space_group": "Fm-3m", "share_of_atoms": 0.667, "formation_energy_eV_per_atom": -2.973, "structure_is_from": "the Materials Project"}, {"formula": "CuO", "space_group": "C2/c", "share_of_atoms": 0.333, "formation_energy_eV_per_atom": -0.771, "structure_is_from": "the Materials Project"}], "energy_above_that_mixture_meV_per_atom": 60}, "notes_on_the_results": {"notes": ["The crystal's relaxation began in space group Immm with 6 atoms in the primitive cell, and didn't keep that symmetry.", "Through its 6 O, Cu shares edges with 2 Cu and 10 Mg, and corners with 2 Cu (Cu–O–Cu 180°) and 4 Mg. Through its 6 O, Mg shares edges with 5 Cu and 7 Mg, and corners with 2 Cu and 4 Mg (Mg–O–Mg 172 to 180°).", "Another structure of this formula, one built by analogy with a form of Ca₂CuO₃, in space group I4/mmm, lies 1 meV per atom above the crystal, which counts as a tie, and its volume is about 2% smaller.", "Against the structure on which the magnetic orders were first compared, the lowest one's relaxation strains the crystal by up to 7.3% and shifts atoms by up to 0.14 Å.", "Without a U, the gap in r²SCAN of a compound with moments on an open d shell can be several times too narrow."]}, "run_times": {"relaxation_and_ground_state": ["The learned potential PET-MAD, first guess at the structure, which DFT may not use (6 atoms): 13 s on 4 vCPUs (AMD EPYC).", "r²SCAN single point, 8 runs: from 4 s (6 atoms, 160 k-points, spin-polarised) to 18 s (24 atoms, 120 k-points, spin-polarised, light settings) on 4 vCPUs, summing to 69 s.", "r²SCAN single point, 8 runs (spin-polarised): from 6 s (12 atoms, 240 k-points, light settings) to 30 s (24 atoms, 140 k-points, light settings) on 16 vCPUs, summing to 94 s.", "r²SCAN relaxation, 2 runs (6 atoms, spin-polarised): 22 s (648 k-points, 7 steps) and 28 s (1,536 k-points, 5 steps) on 4 vCPUs (Intel Xeon).", "r²SCAN relaxation, 5 runs (spin-polarised): from 9 s (24 atoms, 45 k-points, 2 steps) to 1.9 min (24 atoms, 175 k-points, 12 steps) on 16 vCPUs, summing to 3.4 min.", "r²SCAN single point with band energies, 3 runs (24 atoms, 175 k-points, spin-polarised): from 14 s (bands at 15 k-points) to 71 s (bands at 156 k-points) on 16 vCPUs, summing to 1.8 min.", "Together these used 1.9 vCPU-hours."]}}